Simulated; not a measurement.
{"material": "amorphous In₆₈Ga₃₂ oxide", "nominal_atomic_percent": {"Ga": 12.8, "In": 27.2, "O": 60.0}, "how_its_cells_were_made": "The learned potential PET-MAD-S 1.6 cooled 6 melts of about 100 atoms (starting temperature 3200 to 3800 K) at 72 to 250 K/ps, with its pressure corrected to DFT's, to 45% of their starting temperature, and then to 300 K in a few ps. VASP, in r²SCAN+rVV10 without spin, then relaxed each glass's atoms and volume at 0 K. Springs kept the hot anions from pairing. So fast a quench leaves more disorder than a real glass has, and the composition may really crystallise or unmix.", "cell": "Number 1 of 6. One cell's values scatter about the glass's.", "atoms_in_the_cell": {"Ga": 13, "In": 27, "O": 60}, "structure": {"method": "A learned potential's quench, last relaxed in r²SCAN+rVV10 by our DFT code.", "cubic_cell_side_angstrom": 10.876, "positions_angstrom": {"Ga": [[5.09, 5.48, 5.8], [3.01, 3.34, 3.75], [9.95, 0.68, 5.66], [8.35, 3.07, 1.87], [8.29, 5.47, 4.51], [4.28, 10.12, 6.39], [3.45, 7.11, 8.07], [8.77, 8.21, 9.8], [7.23, 3.26, 9.82], [5.81, 3.35, 4.06], [1.9, 4.24, 1.46], [1.81, 4.53, 8.43], [10.48, 5.92, 2.76]], "In": [[0.05, 3.41, 5.07], [6.99, 0.54, 4.37], [1.46, 9.55, 4.18], [8.88, 8.84, 2.76], [8.03, 6.15, 1.09], [9.29, 8.27, 5.98], [2.92, 10.01, 1.23], [4.89, 2.51, 0.82], [9.67, 5.66, 7.8], [4.68, 10.4, 9.29], [7.94, 0.3, 0.63], [6.56, 7.65, 7.6], [0.63, 7.16, 10.86], [2.09, 1.46, 6.8], [7.55, 10.85, 8.17], [5.97, 8.47, 4.04], [10.2, 2.41, 8.69], [0.36, 1.06, 2.43], [5.75, 8.3, 0.71], [4.38, 5.4, 10.25], [1.52, 6.28, 5.62], [2.24, 1.94, 10.05], [7.64, 3.07, 6.64], [10.8, 10.52, 10.17], [4.92, 2.78, 7.55], [1.21, 9.32, 7.52], [3.27, 7.01, 2.46]], "O": [[5.82, 9.67, 7.56], [8.22, 0.86, 6.26], [9.8, 6.64, 9.64], [10.66, 9.93, 6.0], [2.91, 3.06, 8.14], [2.98, 5.01, 2.76], [7.11, 7.62, 2.35], [4.52, 8.73, 2.49], [9.06, 4.25, 5.7], [8.93, 4.76, 2.77], [2.42, 6.05, 9.36], [9.19, 0.77, 9.37], [0.57, 4.76, 7.09], [1.26, 0.56, 0.51], [10.79, 1.98, 6.75], [8.01, 4.25, 0.38], [5.45, 7.32, 5.76], [4.54, 2.62, 2.84], [6.78, 1.98, 8.38], [8.65, 3.82, 8.51], [4.02, 9.03, 10.63], [5.08, 6.8, 8.8], [2.01, 2.68, 5.17], [9.49, 1.71, 1.31], [0.59, 5.18, 4.14], [3.92, 0.91, 10.75], [6.51, 5.12, 4.37], [0.77, 3.46, 9.65], [7.31, 2.48, 3.29], [3.13, 3.69, 0.19], [6.01, 4.5, 7.12], [3.24, 5.86, 6.73], [4.26, 4.06, 4.98], [2.4, 10.41, 5.91], [9.23, 9.47, 0.23], [6.04, 2.17, 5.56], [1.26, 0.56, 8.6], [4.83, 6.39, 1.06], [9.81, 7.25, 1.58], [6.89, 2.08, 0.46], [3.27, 8.87, 7.72], [8.15, 6.59, 6.72], [0.68, 8.77, 9.46], [5.41, 3.69, 9.82], [7.38, 10.43, 2.5], [2.29, 0.07, 2.94], [5.23, 10.28, 4.84], [10.57, 9.95, 3.13], [7.87, 9.24, 4.78], [4.09, 0.78, 7.57], [0.59, 5.41, 1.17], [7.25, 7.34, 10.4], [6.63, 10.22, 10.13], [1.86, 8.12, 1.36], [10.16, 1.68, 4.16], [9.4, 6.96, 4.21], [2.3, 7.68, 4.29], [8.45, 8.9, 8.09], [1.52, 2.83, 2.54], [0.25, 7.47, 6.81]]}}, "density": {"method": "The volume that VASP's r²SCAN+rVV10 gave after the learned potential's quench.", "known_error": "It was 4% from the measured density (root mean square) in 45 oxide glasses and dense films.", "g_per_cm3": 6.41}, "thermal_conductivity": {"method": "Calculated by the harmonic theory of Allen and Feldman, in r²SCAN+rVV10 without spin, by our plane-wave PAW DFT code. That relaxed the cell's atoms again at its volume, to 0.003 eV/Å, and found its force constants by perturbation theory, at 500 eV and Γ. They were interpolated to 4×4×4 wavevectors, with the long-ranged forces of the Born charges. A mode's diffusivity sums its couplings to the others by the heat flux, and we gave that sum's delta function a Gaussian's standard deviation of 1 meV, which is four spacings of the lower half of the modes. The modes have Bose–Einstein statistics, and the structure is frozen at every temperature. Anharmonicity, the long free paths of sound waves, any electrons' heat and a film's interfaces are left out.", "known_error": "It usually reads low, and it failed its check on films. For about 55 bulk oxide glasses at room temperature, it gave a median 0.8 of the measured value, and 0.65 to 1.1 for eight in ten. About a quarter of those were measured as diffusivities, which we multiplied by our own heat capacities. For 19 oxide and nitride films the median was 0.8 too, but that range was 0.5 to 1.6, and it predicted the changes between one laboratory's films no better than assuming none. In–Zn and In–Ga–Zn oxides read 0.45 to 0.75, and no oxide of Hf or Zr could be checked. Other temperatures are nearly unchecked, and the cold values can be much lower still, as Si₃N₄'s was at 100 K.", "at_300_k_w_per_m_k": 0.745, "along_x_y_and_z_at_300_k_w_per_m_k": [0.771, 0.746, 0.717], "by_temperature_w_per_m_k": {"100 K": 0.414, "150 K": 0.547, "200 K": 0.639, "250 K": 0.702, "300 K": 0.745, "400 K": 0.797, "500 K": 0.825, "600 K": 0.842}}, "dielectric_response": {"method": "Perturbation theory in r²SCAN+rVV10 by our DFT code, on a shifted 2×2×2 mesh, with the ions' part from the harmonic modes at Γ. One soft mode can dominate that part in a cell.", "known_error": "These weren't themselves checked against measurements. In 356 oxide cells both constants were a median 2% above those of a method in VASP, whose static constant erred by about 25% against measured oxides. That one was 1.6 to 1.8 times too high for five of nine films with much La or Zr, and only 0.4 to 0.6 of the four highest measured constants, those of Nb₂O₅, SrTa₂O₆, LaLuO₃ and a bismuth borate.", "electronic_dielectric_constant": 4.27, "static_dielectric_constant": 15.3, "mean_born_charges_e": {"Ga": 2.96, "In": 3.24, "O": -2.1}}, "notes_on_the_results": {"remarks": ["2 of the 6 melts showed Bragg peaks at first, and ended amorphous only when cooled again, faster."]}, "run_times": ["r²SCAN+rVV10 relaxation, perturbation theory with a field and Allen–Feldman sums in our DFT code (100 atoms): 822 s on 16 vCPUs (AMD EPYC)."]}